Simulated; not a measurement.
{"formula": "ZrO2", "space_group": "P2_1/c", "property": "relaxed structure and ground state", "method": {"name": "SCAN", "program": "VASP 6.6.1", "in_general": "The crystal is relaxed with density functional theory in VASP, a plane-wave PAW code, using SCAN, a meta-GGA functional, with spin. DFT starts from a learned potential's guess (PET-MAD or PET-OMat) where that lies near the starting structure, and from the starting structure too where the guess goes far. A few collinear magnetic orders are tried wherever a moment survives, and the relaxation keeps the starting symmetry unless such an order lowers it. All this is at 0 K, for perfectly ordered crystals, without zero-point energy, spin–orbit coupling, a Hubbard U or long-range dispersion forces. VASP gives the energies, forces and stresses, and our own optimiser moves the atoms and the cell, with the stress corrected for the finite cutoff."}, "structure": {"cell": {"a": 5.154, "b": 5.223, "c": 5.327, "beta": 99.42}, "sites": [["Zr", "4e", 0.2239, 0.042, 0.2901], ["O", "4e", 0.0503, 0.7428, 0.521], ["O", "4e", 0.431, 0.1666, 0.6557]], "relaxed_in": "SCAN", "starting_structure": "a measured one from the Crystallography Open Database", "before_relaxation": {"space_group": "P2_1/c", "cell": {"a": 5.148, "b": 5.21, "c": 5.316, "beta": 99.21}, "sites": [["Zr", "4e", 0.2247, 0.0399, 0.2909], ["O", "4e", 0.051, 0.7401, 0.522], ["O", "4e", 0.432, 0.171, 0.658]]}}, "values": {"volume_Å3_per_atom": 11.79, "density_g_per_cm3": 5.79, "formation_energy_eV_per_atom": -3.786, "band_gap_eV": 4.13, "least_direct_gap_eV": 4.17, "magnetic_order": "none"}, "measured": ["Measured at 298 K: a = 5.148 Å, b = 5.210 Å, c = 5.316 Å and β = 99.21° (Suzuki-Muresan et al., Journal of Applied Crystallography, 2010; COD 2300296). The relaxed volume is 0.5% larger. In the measured cell, the relaxed fractional coordinates put every atom within 0.03 Å of its measured place."], "notes_on_the_results": {"notes": ["Relaxed ZrO₂: space group P2_1/c, 12 atoms in the primitive cell, 11.79 Å³ per atom, 5.79 g/cm³", "Neighbours: Zr has 7 O at 2.05 to 2.26 Å. O1 has 4 Zr at 2.16 to 2.26 Å. O2 has 3 Zr (1 at 2.05, 1 at 2.07 and 1 at 2.16 Å). The shortest Zr–Zr distance is 3.35 Å.", "Formation energy: −3.786 eV per atom, from ω-Zr (space group P6/mmm; SCAN puts this form 15 meV per atom lower than hcp Zr) and O₂ molecules.", "Magnetism: no moments survive from a start with parallel spins.", "Band gap (SCAN): 4.13 eV, indirect, from Γ to the zone-boundary point k = (0.5, 0, 0). The least direct gap is 4.17 eV, at a point near k = (0.45, 0, 0.14). Here k is in the reciprocal axes of the conventional cell."]}, "run_times": {"this_calculation": ["VASP, SCAN single point, 2 runs (12 atoms): 1.9 min (36 k-points, spin-polarised, light settings) and 4.1 min (144 k-points) on 4 vCPUs (Intel Xeon).", "The learned potential PET-OMat, finite-difference Hessian to precondition DFT's relaxation (12 atoms): 13 s on 4 vCPUs (AMD EPYC).", "VASP, SCAN relaxation (12 atoms, 36 k-points, 5 steps): 6.5 min on 4 vCPUs (Intel Xeon).", "VASP, SCAN single point with band energies (12 atoms, 72 k-points, bands at 190 k-points): 3.3 min on 16 vCPUs (AMD EPYC).", "Together these used 1.7 vCPU-hours."]}}